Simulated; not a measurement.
{"formula": "Sr2NdSbO6", "space_group": "P2_1/c", "property": "infrared spectrum", "method": {"name": "r²SCAN, from the harmonic vibrations at Γ and the Born charges", "program": "our DFT code", "known_error": "In our tests of r²SCAN on 200 measured infrared and Raman lines of 41 crystals, half of the frequencies were within 1.6% and nine in ten within 7%, soft ones worst, but no intensity was compared with a measurement; none of those tests used our PAW files with 4f in the core."}, "notes": ["By symmetry, the optical modes are 12Ag + 12Bg, seen in Raman spectra alone; and 17Au + 16Bu, seen in infrared spectra alone.", "Only a few kinds of bond are examined in naming a mode's motion, so it may also stretch others.", "The lines are at their harmonic, transverse frequencies. Stability away from Γ wasn't calculated. Intensities are areas, averaged over directions and for a mole of the formula as it's written. A relative one has the largest as 100, and is null where symmetry forbids the line. Brackets give the direction of the field that is absorbed. Only the main shares of the kinetic energy are given.", "The values leave out spin–orbit coupling.", "The remaining notes are on the crystal's structure and ground state.", "Nd is calculated as trivalent, with its 4f electrons held in the core, so their moment and levels are left out. Its PAW file is pslibrary's, regenerated with an added f projector that was set by agreement with VASP.", "The gap in r²SCAN is usually too narrow, but the 4f levels that are left out, above all Pr's and Tb's, can really lie inside a wide gap, and make the real one narrower still.", "The ground state's values with spin–orbit coupling are our DFT code's without it, plus the changes that VASP finds in r²SCAN, since our DFT code can't add it with our PAW files that hold 4f electrons in the core."], "caution": "Some of these results are doubtful; see the notes after them.", "values": {"infrared_active_lines": 33, "strongest_line_cm-1": 354, "its_intensity_km_per_mol": 976, "total_intensity_km_per_mol": 7950, "highest_polar_longitudinal_frequency_cm-1": 693, "lines": [{"frequency_cm-1": 83, "symmetry": "Au (∥ b)", "relative_intensity": 0, "raman_active": false, "kinetic_energy": "Nd 37%, Sr 37%"}, {"frequency_cm-1": 88, "symmetry": "Bu (⊥ b)", "relative_intensity": 2, "raman_active": false, "kinetic_energy": "Nd 52%, Sr 31%"}, {"frequency_cm-1": 97, "symmetry": "Au (∥ b)", "relative_intensity": 3, "raman_active": false, "kinetic_energy": "Sr 68%, Nd 16%"}, {"frequency_cm-1": 106, "symmetry": "Ag", "relative_intensity": null, "raman_active": true, "kinetic_energy": "Sr 88%"}, {"frequency_cm-1": 107, "symmetry": "Bu (⊥ b)", "relative_intensity": 14, "raman_active": false, "kinetic_energy": "Sr 42%, Sb 30%, O 27%"}, {"frequency_cm-1": 112, "symmetry": "Ag", "relative_intensity": null, "raman_active": true, "kinetic_energy": "Sr 54%, O 46%"}, {"frequency_cm-1": 113, "symmetry": "Bg", "relative_intensity": null, "raman_active": true, "kinetic_energy": "Sr 87%"}, {"frequency_cm-1": 120, "symmetry": "Au (∥ b)", "relative_intensity": 3, "raman_active": false, "kinetic_energy": "Sr 56%, Sb 23%"}, {"frequency_cm-1": 121, "symmetry": "Ag", "relative_intensity": null, "raman_active": true, "kinetic_energy": "Sr 91%"}, {"frequency_cm-1": 125, "symmetry": "Au (∥ b)", "relative_intensity": 0, "raman_active": false, "kinetic_energy": "Nd 68%, Sb 22%"}, {"frequency_cm-1": 130, "symmetry": "Bu (⊥ b)", "relative_intensity": 15, "raman_active": false, "kinetic_energy": "Sr 56%, Nd 20%"}, {"frequency_cm-1": 138, "symmetry": "Bg", "relative_intensity": null, "raman_active": true, "kinetic_energy": "Sr 76%, O 24%"}, {"frequency_cm-1": 144, "symmetry": "Bg", "relative_intensity": null, "raman_active": true, "kinetic_energy": "Sr 87%"}, {"frequency_cm-1": 145, "symmetry": "Bu (⊥ b)", "relative_intensity": 15, "raman_active": false, "kinetic_energy": "Sr 60%, Nd 16%"}, {"frequency_cm-1": 148, "symmetry": "Au (∥ b)", "relative_intensity": 15, "raman_active": false, "kinetic_energy": "Sr 61%, Nd 15%"}, {"frequency_cm-1": 156, "symmetry": "Bg", "relative_intensity": null, "raman_active": true, "kinetic_energy": "O 67%, Sr 33%", "motion": "turns SbO₆ groups"}, {"frequency_cm-1": 171, "symmetry": "Au (∥ b)", "relative_intensity": 20, "raman_active": false, "kinetic_energy": "Nd 33%, Sb 33%, O 30%"}, {"frequency_cm-1": 177, "symmetry": "Ag", "relative_intensity": null, "raman_active": true, "kinetic_energy": "Sr 51%, O 49%"}, {"frequency_cm-1": 178, "symmetry": "Bg", "relative_intensity": null, "raman_active": true, "kinetic_energy": "O 98%", "motion": "turns SbO₆ groups"}, {"frequency_cm-1": 181, "symmetry": "Bu (⊥ b)", "relative_intensity": 49, "raman_active": false, "kinetic_energy": "Nd 50%, O 29%, Sb 20%"}, {"frequency_cm-1": 182, "symmetry": "Bu (⊥ b)", "relative_intensity": 41, "raman_active": false, "kinetic_energy": "Nd 62%, O 23%"}, {"frequency_cm-1": 195, "symmetry": "Au (∥ b)", "relative_intensity": 27, "raman_active": false, "kinetic_energy": "Nd 42%, Sb 29%, O 28%"}, {"frequency_cm-1": 203, "symmetry": "Ag", "relative_intensity": null, "raman_active": true, "kinetic_energy": "O 88%", "motion": "turns SbO₆ groups"}, {"frequency_cm-1": 203, "symmetry": "Au (∥ b)", "relative_intensity": 0, "raman_active": false, "kinetic_energy": "O 43%, Nd 30%, Sr 23%"}, {"frequency_cm-1": 204, "symmetry": "Bu (⊥ b)", "relative_intensity": 9, "raman_active": false, "kinetic_energy": "Nd 31%, O 28%, Sr 28%"}, {"frequency_cm-1": 244, "symmetry": "Au (∥ b)", "relative_intensity": 1, "raman_active": false, "kinetic_energy": "O 79%", "motion": "bends SbO₆ groups"}, {"frequency_cm-1": 252, "symmetry": "Bg", "relative_intensity": null, "raman_active": true, "kinetic_energy": "O 88%", "motion": "turns SbO₆ groups"}, {"frequency_cm-1": 256, "symmetry": "Au (∥ b)", "relative_intensity": 1, "raman_active": false, "kinetic_energy": "O 86%", "motion": "bends SbO₆ groups"}, {"frequency_cm-1": 261, "symmetry": "Ag", "relative_intensity": null, "raman_active": true, "kinetic_energy": "O 97%", "motion": "turns SbO₆ groups"}, {"frequency_cm-1": 269, "symmetry": "Bu (⊥ b)", "relative_intensity": 6, "raman_active": false, "kinetic_energy": "O 84%", "motion": "bends SbO₆ groups"}, {"frequency_cm-1": 270, "symmetry": "Bu (⊥ b)", "relative_intensity": 3, "raman_active": false, "kinetic_energy": "O 80%", "motion": "bends SbO₆ groups"}, {"frequency_cm-1": 300, "symmetry": "Au (∥ b)", "relative_intensity": 19, "raman_active": false, "kinetic_energy": "O 92%", "motion": "bends SbO₆ groups"}, {"frequency_cm-1": 324, "symmetry": "Bu (⊥ b)", "relative_intensity": 5, "raman_active": false, "kinetic_energy": "O 76%, Sb 19%", "motion": "bends SbO₆ groups"}, {"frequency_cm-1": 329, "symmetry": "Au (∥ b)", "relative_intensity": 80, "raman_active": false, "kinetic_energy": "O 50%, Sb 47%", "motion": "bends SbO₆ groups"}, {"frequency_cm-1": 344, "symmetry": "Bu (⊥ b)", "relative_intensity": 85, "raman_active": false, "kinetic_energy": "O 65%, Sb 32%", "motion": "bends SbO₆ groups"}, {"frequency_cm-1": 345, "symmetry": "Ag", "relative_intensity": null, "raman_active": true, "kinetic_energy": "O 99%", "motion": "bends SbO₆ groups"}, {"frequency_cm-1": 354, "symmetry": "Bu (⊥ b)", "relative_intensity": 100, "raman_active": false, "kinetic_energy": "O 67%, Sb 31%", "motion": "bends SbO₆ groups"}, {"frequency_cm-1": 367, "symmetry": "Bg", "relative_intensity": null, "raman_active": true, "kinetic_energy": "O 98%", "motion": "bends SbO₆ groups"}, {"frequency_cm-1": 374, "symmetry": "Bu (⊥ b)", "relative_intensity": 6, "raman_active": false, "kinetic_energy": "O 69%, Sb 25%", "motion": "bends SbO₆ groups"}, {"frequency_cm-1": 381, "symmetry": "Au (∥ b)", "relative_intensity": 1, "raman_active": false, "kinetic_energy": "O 67%, Sb 27%", "motion": "bends SbO₆ groups"}, {"frequency_cm-1": 394, "symmetry": "Bg", "relative_intensity": null, "raman_active": true, "kinetic_energy": "O 99%", "motion": "bends SbO₆ groups"}, {"frequency_cm-1": 400, "symmetry": "Ag", "relative_intensity": null, "raman_active": true, "kinetic_energy": "O 100%", "motion": "bends SbO₆ groups"}, {"frequency_cm-1": 402, "symmetry": "Ag", "relative_intensity": null, "raman_active": true, "kinetic_energy": "O 100%", "motion": "bends SbO₆ groups"}, {"frequency_cm-1": 433, "symmetry": "Bg", "relative_intensity": null, "raman_active": true, "kinetic_energy": "O 100%", "motion": "bends SbO₆ groups"}, {"frequency_cm-1": 448, "symmetry": "Au (∥ b)", "relative_intensity": 2, "raman_active": false, "kinetic_energy": "O 79%, Sb 16%", "motion": "bends SbO₆ groups"}, {"frequency_cm-1": 545, "symmetry": "Ag", "relative_intensity": null, "raman_active": true, "kinetic_energy": "O 100%", "motion": "stretches Sb–O antisymmetrically"}, {"frequency_cm-1": 553, "symmetry": "Bg", "relative_intensity": null, "raman_active": true, "kinetic_energy": "O 100%", "motion": "stretches Sb–O antisymmetrically"}, {"frequency_cm-1": 556, "symmetry": "Ag", "relative_intensity": null, "raman_active": true, "kinetic_energy": "O 100%", "motion": "stretches Sb–O antisymmetrically"}, {"frequency_cm-1": 569, "symmetry": "Bu (⊥ b)", "relative_intensity": 26, "raman_active": false, "kinetic_energy": "O 95%", "motion": "stretches Sb–O antisymmetrically"}, {"frequency_cm-1": 570, "symmetry": "Au (∥ b)", "relative_intensity": 39, "raman_active": false, "kinetic_energy": "O 93%", "motion": "stretches Sb–O antisymmetrically"}, {"frequency_cm-1": 575, "symmetry": "Au (∥ b)", "relative_intensity": 41, "raman_active": false, "kinetic_energy": "O 94%", "motion": "stretches Sb–O antisymmetrically"}, {"frequency_cm-1": 580, "symmetry": "Bu (⊥ b)", "relative_intensity": 84, "raman_active": false, "kinetic_energy": "O 95%", "motion": "stretches Sb–O antisymmetrically"}, {"frequency_cm-1": 590, "symmetry": "Au (∥ b)", "relative_intensity": 26, "raman_active": false, "kinetic_energy": "O 94%", "motion": "stretches Sb–O antisymmetrically"}, {"frequency_cm-1": 592, "symmetry": "Bu (⊥ b)", "relative_intensity": 77, "raman_active": false, "kinetic_energy": "O 94%", "motion": "stretches Sb–O antisymmetrically"}, {"frequency_cm-1": 668, "symmetry": "Bg", "relative_intensity": null, "raman_active": true, "kinetic_energy": "O 99%", "motion": "stretches Sb–O antisymmetrically"}, {"frequency_cm-1": 709, "symmetry": "Bg", "relative_intensity": null, "raman_active": true, "kinetic_energy": "O 100%", "motion": "stretches Sb–O symmetrically"}, {"frequency_cm-1": 718, "symmetry": "Ag", "relative_intensity": null, "raman_active": true, "kinetic_energy": "O 100%", "motion": "stretches Sb–O symmetrically"}]}, "structure": {"cell": {"a": 5.883, "b": 6, "c": 10.21, "beta": 124.8}, "sites": [["Sr", "4e", 0.2612, 0.0418, 0.75], ["Nd", "2a", 0, 0, 0], ["Sb", "2d", 0.5, 0, 0.5], ["O", "4e", 0.1817, 0.0314, 0.2716], ["O", "4e", 0.2735, 0.6894, 0.045], ["O", "4e", 0.3669, 0.2281, 0.0513]], "relaxed_in": "r²SCAN", "starting_structure": "a calculated one from the Open Quantum Materials Database"}, "ground_state": {"method": "r²SCAN", "program": "our DFT code", "energy_above_hull_meV_per_atom": 0, "magnetic_order_without_4f_moments": "none"}, "notes_on_the_results": {"notes": ["The second strongest line, at 344 cm⁻¹, is 85% as strong as the strongest, so a small error could make them change places.", "The Born charges, as means over directions and each element's atoms, are 2.45 for Sr, 4.27 for Nd, 4.94 for Sb and −2.35 for O. A line's dipole needn't follow from the mean Born charges, since their principal values run from −3.34 to −1.75 for O.", "The remaining notes are on the crystal's structure and ground state.", "Learned potentials relaxed some other structures of this formula and put them higher, and DFT didn't calculate them, so one may still be lower."]}, "run_times": {"this_property": ["Our DFT code, r²SCAN DFPT Γ-point phonons, permittivity and Born charges with their ground state (20 atoms, 36 k-points, 144-point k-mesh for the field's response in a reduced basis): 10 min on 16 vCPUs (AMD EPYC)."]}}